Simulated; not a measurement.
{"formula": "BaSc2(SeO3)4", "space_group": "P-1", "property": "large polarons", "method": {"name": "r²SCAN, by Fröhlich's model and Feynman's solution of it, from the band masses, the Born charges and the vibrations at Γ", "program": "dft", "known_error": "In our tests on six simple semiconductors and halides, the electrons' coupling lay within 20% of the value that follows from measurements in five (listed by Devreese, arXiv:cond-mat/0004497) and was half of it in CuCl (whose measured phonon we took from memory), and holes, edges of d or f bands and compounds of Pb, Bi or Po weren't tested."}, "notes": ["Spin–orbit coupling is left out. Where the edge is made of the p, d or f levels of Se, it can change a mass severalfold, and the other values change with the mass.", "Masses are in electron masses, at the polar phonons' energy from each band edge, and α is the Fröhlich coupling. The model leaves out short-range forces, which can trap a carrier whatever its α.", "Here k is in the reciprocal vectors of the cell that is given.", "The remaining notes are on the crystal's structure and ground state.", "The gap in r²SCAN is typically 20 to 30% too narrow, by our tests."], "caution": "Some of these results are doubtful; see the notes after them.", "values": {"electron_frohlich_coupling": null, "electron_polaron_binding_meV": null, "electron_polaron_mass_m_e": null, "hole_frohlich_coupling": 6.28, "hole_polaron_binding_meV": null, "hole_polaron_mass_m_e": null, "mean_longitudinal_polar_phonon_meV": 44}, "structure": {"cell": {"a": 5.374, "b": 7.079, "c": 7.975, "alpha": 85.67, "beta": 89.52, "gamma": 85}, "sites": [["Ba", "1a", 0, 0, 0], ["Sc", "1b", 0, 0, 0.5], ["Sc", "1e", 0.5, 0.5, 0], ["Se", "2i", 0.0063, 0.5479, 0.735], ["Se", "2i", 0.4766, 0.1992, 0.687], ["O", "2i", 0.0231, 0.7119, 0.5721], ["O", "2i", 0.16, 0.6424, 0.8936], ["O", "2i", 0.2459, 0.9359, 0.2999], ["O", "2i", 0.2744, 0.03, 0.6782], ["O", "2i", 0.2976, 0.4155, 0.2095], ["O", "2i", 0.4368, 0.241, 0.895]], "relaxed_in": "r²SCAN", "starting_structure": "a calculated one from the Open Quantum Materials Database"}, "ground_state": {"method": "r²SCAN", "program": "dft", "energy_above_hull_meV_per_atom": 0, "magnetic_order": "none"}, "notes_on_the_results": {"notes": ["ε∞ is 3.34 and ε₀ is 13.0, and 1/ε∞ − 1/ε₀, as a mean over directions, is 0.219. The longitudinal polar modes that screen most lie between 9 and 107 meV. One mean stands for them only roughly.", "Electrons, at Γ: the conductivity mass is 1.8, and α uses ⟨√m⟩² = 1.9. Summed over the polar modes, α is 5.98, and with a mean phonon of 44 meV the length √(ħ/2mω) is 6.7 Å. The polaron is bound by 293 meV, and its mass is 18. By direction and band, the masses run from about 1.2 to 4.5 or more, so one mass stands for them only roughly. The polaron's binding and mass are unsure, since so strongly coupled a carrier may well trap itself and hop, which a large polaron's model doesn't describe. None of these numbers for the electrons counts as a value, since in r²SCAN another valley at a point near k = (−0.17, 0.4, 0.11), or a flat stretch of the band, lies within 0.05 eV of their edge, and the model leaves that out.", "Holes, at the zone-boundary point k = (0.5, 0.5, 0): the conductivity mass is 1.9, and α uses ⟨√m⟩² = 2.1. Summed over the polar modes, α is 6.28, and with a mean phonon of 44 meV the length √(ħ/2mω) is 6.5 Å. The polaron is bound by 308 meV, and its mass is 31. With the band's anisotropy, the coupling is taken to add to the polaron's mass as α = 7.17 would in a round band. By direction and band, the masses run from about 1.1 to 4.9 or more, so one mass stands for them only roughly. The polaron's binding and mass count as no value, since so strongly coupled a carrier may well trap itself and hop, which a large polaron's model doesn't describe. Another valley at a point near k = (0.12, 0.31, 0.27), 0.09 eV further from the gap, is left out."]}, "run_times": {"this_property": ["r²SCAN DFPT Γ-point phonons, permittivity and Born charges with their ground state (19 atoms, 36 k-points, further k-points of its own for the field's response): 62 s on 16 vCPUs (AMD EPYC).", "r²SCAN single point with band energies, 8 runs (19 atoms, 36 k-points): from 7 s (bands at 22 k-points) to 16 s (bands at 189 k-points) on 16 vCPUs (AMD EPYC), summing to 85 s.", "Together these used 39 vCPU-minutes."]}}